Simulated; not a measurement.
{"formula": "EuCuTeF", "space_group": "P4/nmm", "property": "relaxed structure and formation energy", "method": {"name": "r²SCAN", "program": "dft", "known_error": "On compounds other than oxides and halides in our tests, it missed measured formation enthalpies by 0.06 eV per atom and volumes by 1.6% on average. Its competing phases and elements may have used any of our builds. Put on one zero, their energies agreed within 0.13 meV per atom in nine of ten, but about one magnetic run in fifty ended in another state."}, "notes": ["The values with spin–orbit coupling rest on a further run, with no atom moved and the spins started along c. All the others leave it out.", "The hull is built from a list of measured and predicted phases of these elements, in the same method. Most of those were relaxed by a learned potential and then loosely by DFT, which in a few left the potential's cell as it was.", "In our tests the cohesive energies of 22 transition metals missed by 0.4 eV per atom on average, and a compound carries its elements' errors in proportion.", "Our list of phases has no other structure of this formula, so none was compared.", "r²SCAN can make the volume of a compound of divalent Eu 5% too small.", "With spin–orbit coupling a gap in r²SCAN is usually too narrow, so it needn't be nearer the real one than the gap without.", "r²SCAN can choose the wrong magnetic order, or give one to a crystal that really has none."], "caution": "Some of these results are doubtful; see the notes after them.", "structure": {"origin_choice": 2, "cell": {"a": 4.205, "c": 9.148}, "sites": [["Eu", "2c", 0.25, 0.25, 0.3493], ["Cu", "2a", 0.75, 0.25, 0], ["Te", "2c", 0.25, 0.25, 0.8232], ["F", "2b", 0.75, 0.25, 0.5]], "relaxed_in": "r²SCAN", "before_relaxation": {"source": "a calculated one from the Materials Project", "space_group": "P4/nmm", "origin_choice": 2, "cell": {"a": 4.224, "c": 9.211}, "sites": [["Eu", "2c", 0.25, 0.25, 0.3471], ["Cu", "2a", 0.75, 0.25, 0], ["Te", "2c", 0.25, 0.25, 0.8223], ["F", "2b", 0.75, 0.25, 0.5]]}}, "values": {"formation_energy_eV_per_atom": -2.056, "energy_above_hull_meV_per_atom": 37, "cohesive_energy_eV_per_atom": 4.36, "band_gap_eV": 0.88, "gap_is_direct": true, "least_direct_gap_eV": 0.88, "density_g_per_cm3": 7.43, "volume_Å3_per_atom": 20.22, "magnetic_order": "ferromagnetic", "kind_of_order_is_decided_in_this_method": false, "net_moment_μB_per_formula_unit": 7.0, "formation_energy_with_spin_orbit_eV_per_atom": -2.047, "band_gap_with_spin_orbit_eV": 0.61, "dimensions_of_bonding": 3, "is_polar": false, "nearest_neighbours_Å": {"Eu–F": 2.51, "Cu–Te": 2.65}, "neighbours": {"Eu": "4 F at 2.51 Å and 4 Te at 3.37 Å [EuF₄Te₄ square antiprism]", "Cu": "4 Te at 2.65 Å and 4 Cu at 2.97 Å [CuTe₄ tetrahedron, angles 105 to 112°]", "Te": "4 Cu at 2.65 Å and 4 Eu at 3.37 Å", "F": "4 Eu at 2.51 Å"}, "shortest_distances_of_other_pairs_Å": {"Eu–Cu": 3.82}, "lowest_mixture_of_other_formulas": [{"formula": "Eu5F12", "space_group": "I4/m", "share_of_atoms": 0.354, "formation_energy_eV_per_atom": -4.224, "structure_is_from": "our own calculations"}, {"formula": "EuTe", "space_group": "Fm-3m", "share_of_atoms": 0.292, "formation_energy_eV_per_atom": -1.968, "structure_is_from": "the Materials Project"}, {"formula": "Cu7Te4", "space_group": "P-3m1", "share_of_atoms": 0.286, "formation_energy_eV_per_atom": -0.081, "structure_is_from": "OQMD"}, {"formula": "Cu", "share_of_atoms": 0.068}], "energy_above_that_mixture_meV_per_atom": 37}, "notes_on_the_results": {"notes": ["A learned potential took the relaxation's first steps, and DFT finished it. Its relaxation looked for no distortion of lower symmetry, except any that an order of spins or orbitals brings. A separate calculation of its harmonic phonons, in the same method, gave an imaginary mode. That may mean that the crystal would distort at 0 K, but in a metal or a magnet it can also be only an error of that calculation. These values are for the structure as given.", "Through its 4 Te and 4 F, Eu shares faces with 4 Eu, edges with 4 Eu and 4 Cu, and corners with 4 Eu and 8 Cu. Through its 4 Te, Cu shares edges with 4 Eu and 4 Cu, and corners with 8 Eu and 4 Cu (Cu–Te–Cu 105°).", "The formation energy is relative to distorted bcc Eu (antiferromagnetic in r²SCAN), fcc Cu, trigonal Te and F₂ molecules.", "The relaxed crystal is itself among the listed phases, one from the Materials Project, and the Materials Project or the COD lists a sample in its space group.", "Going by its formulas, the lowest mixture of competing phases holds more trivalent Eu than the crystal does. r²SCAN binds that ion too weakly, and so puts the crystal too low against that mixture.", "The magnetic order is undecided, since the lowest states are too close to rank with confidence.", "The gap depends on the order: in r²SCAN and on the same k-points, another state, with opposed spins and no net moment, has a gap that is 0.06 eV wider.", "The band gap is direct, at Γ. Both edges of the gap belong to the majority spin. The valence bands are as high at a point near k = (0.3, 0, 0.5), to within 0.01 eV. r²SCAN puts europium's filled 4f states too high, so the real gap may be much wider than r²SCAN's. Here k is in the reciprocal axes of the conventional cell."]}, "run_times": {"relaxation_and_ground_state": ["r²SCAN single point, 7 runs (spin-polarised): from 9 s (8 atoms, 64 k-points) to 29 s (16 atoms, 64 k-points, light settings) on 4 vCPUs (AMD EPYC), summing to 2.2 min.", "r²SCAN single point, 2 runs (16 atoms, spin-polarised): 12 s (64 k-points, light settings) and 24 s (128 k-points) on 16 vCPUs (AMD EPYC).", "r²SCAN relaxation (8 atoms, 128 k-points, spin-polarised, 6 steps): 30 s on 4 vCPUs (AMD EPYC).", "r²SCAN single point with band energies (8 atoms, 256 k-points, bands at 92 k-points, spin-polarised): 14 s on 16 vCPUs (AMD EPYC).", "r²SCAN single point with band energies, 2 runs (8 atoms, spin-polarised): 15 s (72 k-points, bands at 12 k-points) and 26 s (256 k-points, bands at 17 k-points) on 4 vCPUs (AMD EPYC).", "r²SCAN+SOC single point with band energies (8 atoms, 72 k-points, bands at 12 k-points): 4.5 min on 4 vCPUs (AMD EPYC).", "r²SCAN+SOC single point with band energies (8 atoms, 72 k-points, with a search for the band edges over many further k-points): 2.1 min on 16 vCPUs (AMD EPYC).", "Together these used 78 vCPU-minutes."]}}